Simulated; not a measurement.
{"formula": "CaPdP2O7", "space_group": "Imma", "property": "electric field gradients and quadrupole couplings", "method": {"name": "r²SCAN", "program": "dft", "known_error": "In our tests on 74 crystals, 83 quadrupole couplings of various elements lay typically 10% from the measured ones, and within 25% four times in five, though small ones can be far off."}, "notes": ["The gradients are for atoms at rest. Vzz is the tensor's principal value of largest size. A coupling is the size of eQVzz/h, for the isotope's tabulated quadrupole moment Q (Stone, IAEA, INDC(NDS)-0833, 2021). A site's number counts its element's sites in the structure's order."], "caution": "Some of these results are doubtful; see the notes after them.", "values": {"sites": {"Ca": {"Vzz_1e21_V_per_m2": -4.07, "asymmetry": 0.23, "isotope": "43Ca", "quadrupole_coupling_size_MHz": 4.02, "highest_NQR_line_MHz": 0.857}, "Pd": {"Vzz_1e21_V_per_m2": null}, "P": {"Vzz_1e21_V_per_m2": 4.94, "asymmetry": 0.69}, "O1": {"Vzz_1e21_V_per_m2": 12.6, "asymmetry": 0.68, "Vzz_axis": "along b", "isotope": "17O", "quadrupole_coupling_size_MHz": 7.81, "highest_NQR_line_MHz": 2.18}, "O2": {"Vzz_1e21_V_per_m2": 8.16, "asymmetry": 0.08, "Vzz_axis": "towards a neighbouring P", "isotope": "17O", "quadrupole_coupling_size_MHz": 5.05, "highest_NQR_line_MHz": 1.51}, "O3": {"Vzz_1e21_V_per_m2": -10.2, "asymmetry": 0.84, "Vzz_axis": "at 89° to its shortest bond (to P)", "isotope": "17O", "quadrupole_coupling_size_MHz": 6.33, "highest_NQR_line_MHz": 1.72}}}, "structure": {"cell": {"a": 5.874, "b": 12.962, "c": 7.26}, "sites": [["Ca", "4a", 0, 0, 0], ["Pd", "4c", 0.25, 0.25, 0.25], ["P", "8h", 0, 0.1398, 0.5616], ["O", "4e", 0, 0.25, 0.6633], ["O", "8h", 0, 0.0574, 0.7031], ["O", "16j", 0.2191, 0.1374, 0.4434]], "relaxed_in": "r²SCAN", "starting_structure": "a calculated one from the Materials Cloud three-dimensional crystals database, as copied in the data set Massive Atomic Diversity"}, "ground_state": {"method": "r²SCAN", "program": "dft", "energy_above_hull_meV_per_atom": 0, "magnetic_order": "none"}, "notes_on_the_results": {"notes": ["In 10²¹ V/m², Vzz comes out as −23.7 (asymmetry 0.04) at Pd. That isn't given as a value, since it's what is left of large parts that cancel, on which our codes have disagreed.", "By Löwdin's projections, O1's p orbital along the axis of Vzz holds 1.48 electrons, and the two across it 1.80 each on average; O2's p orbital along the axis of Vzz holds 1.56 electrons, and the two across it 1.76 each on average; O3's p orbital along the axis of Vzz holds 1.84 electrons, and the two across it 1.61 each on average. These counts move charge from anions to cations, so they compare only between sites with like neighbours, and to about 0.03 electron. They can explain a change of tens of percent in a gradient, but no smaller one.", "Where the asymmetry is near 1, Vzz's sign and axis say little.", "The remaining notes are on the crystal's structure and ground state.", "In our tests on compounds of Rh, Ir, Pd, Pt or Au with oxygen or a halogen, so narrow a gap in r²SCAN was typically 45 to 65% narrower than HSE06's, which may itself be too wide."]}, "run_times": {"this_property": ["r²SCAN single point with electric field gradients (22 atoms, 135 k-points): 23 s on 4 vCPUs (AMD EPYC).", "r²SCAN single point (22 atoms, 135 k-points): 40 s on 4 vCPUs (Intel Xeon).", "Together these used 4.2 vCPU-minutes."]}}